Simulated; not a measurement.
{"formula": "Sc2TeSe2", "space_group": "Immm", "property": "orbital make-up of the electronic states", "method": {"name": "r²SCAN+rVV10, with Löwdin's projections of the states", "program": "our DFT code", "known_error": "In our tests on 61 crystals, our DFT code and VASP agreed within 0.05 eV on a centre and 1 point on a share nine times in ten, but another choice of orbitals often changes a share by 10 to 60% of itself, and typically moves a centre by 0.1 eV, or by 0.3 for an early metal's d and 0.7 for a metal's p."}, "notes": ["Our DFT code projects the states on free atoms' orbitals, made orthogonal by Löwdin's method, and our own script averages over energy, so counts and shares are approximate.", "A shell's centre is the mean energy of the middle 80% of its filled states, over all its element's atoms, and its marks are the means around their 10% and 90% points. Its count includes its share of the bonds, so a formally empty shell has one too.", "Energies are from the valence-band top, and states are counted down to −17 eV. A shell may have gaps between its marks, so its centre is a mean and needn't be a level. Weight in a distant band can pull a mark far out, and the centre too.", "The shares of the highest filled and the lowest empty state are means over any states that are degenerate with them. Those within 0.3 eV can differ, since a flatter band nearby can outweigh that state.", "The rest of the states lies in shells that aren't named, such as most elements' outer s, or in no orbital, as between the atoms. Most metals' empty p shells aren't projected on, so their neighbours' counts and shares take in part of that weight.", "The d shell of Sc is wide enough to take in part of the neighbours' states, so its weight in the filled states can be too high.", "These states are calculated without spin–orbit coupling, which would split Se 4p and Te 5p.", "The remaining notes are on the crystal's structure and ground state.", "Without spin–orbit coupling, a narrow gap in r²SCAN+rVV10 of a compound of Sb, Te, Hg or Tl can be too wide as well as too narrow.", "With spin–orbit coupling a gap in r²SCAN+rVV10 is usually too narrow, so it needn't be nearer the real one than the gap without."], "values": {"filled_shells": {"Sc 3d": {"electrons_per_atom": 1.7, "centre_eV": null, "lower_mark_eV": null, "upper_mark_eV": -1.1}, "Te 5s": {"electrons_per_atom": 1.7, "centre_eV": -10.58, "lower_mark_eV": -10.8, "upper_mark_eV": -10.0}, "Te 5p": {"electrons_per_atom": 4.7, "centre_eV": -1.99, "lower_mark_eV": -3.8, "upper_mark_eV": -0.6}, "Se 4p": {"electrons_per_atom": 4.7, "centre_eV": -2.79, "lower_mark_eV": -4.2, "upper_mark_eV": -1.3}}, "shares_within_0.3_eV_of_the_valence_band_top_percent": {"Te 5p": 51, "Se 4p": 40, "Sc 3d": 6, "the rest": 2}, "shares_within_0.3_eV_of_the_conduction_band_bottom_percent": {"Sc 3d": 86, "Se 4p": 7, "Te 5p": 2, "the rest": 5}, "shares_of_the_highest_filled_state_percent": {"Te 5p": 49, "Se 4p": 49, "Sc 3d": 1, "the rest": 1}, "shares_of_the_lowest_empty_state_percent": {"Sc 3d": 90, "Se 4p": 5, "the rest": 5}}, "structure": {"cell": {"a": 3.96, "b": 5.354, "c": 12.523}, "sites": [["Sc", "4i", 0, 0, 0.1687], ["Te", "2b", 0, 0.5, 0.5], ["Se", "4j", 0.5, 0, 0.3143]], "relaxed_in": "r²SCAN+rVV10", "starting_structure": "a calculated one, made by putting other elements into a structure from the Materials Project or the Crystallography Open Database and relaxing it with the learned potential PET-OMat"}, "ground_state": {"method": "r²SCAN+rVV10", "program": "our DFT code", "energy_above_hull_meV_per_atom": 33, "magnetic_order": "none"}, "notes_on_the_results": {"notes": ["Part of Sc 3d lies far down, among the s bands, which pull its lower mark down to −8.0 eV, and can pull its centre too, which comes out at −2.69 eV, so neither is given as a value."]}, "run_times": {"this_property": ["Our DFT code, r²SCAN+rVV10 single point with density of states (5 atoms, 8×8×8 k-mesh, 15×15×15 k-mesh for the density of states): 17 s on 16 vCPUs (AMD EPYC)."]}}